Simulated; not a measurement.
{"formula": "RhPdB", "space_group": "Fdd2", "property": "electric field gradients and quadrupole couplings", "method": {"name": "r²SCAN", "program": "our DFT code", "known_error": "In our tests on 74 crystals, 83 quadrupole couplings of various elements lay typically 10% from the measured ones, and within 25% four times in five, though small ones can be far off."}, "notes": ["The gradients are for atoms at rest. Vzz is the tensor's principal value of largest size. A coupling is the size of eQVzz/h, for the isotope's tabulated quadrupole moment Q (Stone, IAEA, INDC(NDS)-0833, 2021).", "The gradient at Pd is what is left of large parts that cancel. In our repeats of gradients over 0.3 × 10²¹ V/m² that passed our other checks, our DFT code's and VASP's sizes differed by over a quarter at 3 of 36 sites of Pd and 12 of 55 of Pt."], "caution": "Some of these results are doubtful; see the notes after them.", "values": {"sites": {"Rh": {"Vzz_1e21_V_per_m2": -2.68, "asymmetry": 1.0}, "Pd": {"Vzz_1e21_V_per_m2": -1.01, "asymmetry": 0.49, "isotope": "105Pd", "quadrupole_coupling_size_MHz": 16.1, "highest_NQR_line_MHz": 4.63}, "B": {"Vzz_1e21_V_per_m2": 0.56, "asymmetry": 0.96, "Vzz_axis": "towards a neighbouring Pd", "isotope": "11B", "quadrupole_coupling_size_MHz": 0.553, "highest_NQR_line_MHz": 0.316}}}, "structure": {"cell": {"a": 8.679, "b": 10.091, "c": 6.616}, "sites": [["Rh", "16b", 0.0231, 0.131, 0], ["Pd", "16b", 0.0809, 0.1177, 0.5752], ["B", "16b", 0.0551, 0.2307, 0.2733]], "relaxed_in": "r²SCAN", "starting_structure": "a calculated one, made by putting other elements into a structure from the Materials Project or the Crystallography Open Database and relaxing it with the learned potential PET-OMat"}, "ground_state": {"method": "r²SCAN", "program": "our DFT code", "energy_above_hull_meV_per_atom": 0, "magnetic_order": "none"}, "notes_on_the_results": {"notes": ["By Löwdin's projections, B's p orbital along the axis of Vzz holds 0.81 electrons, and the two across it 0.83 each on average. These counts move charge from anions to cations, so they compare only between sites with like neighbours, and to about 0.03 electron. In our tests an imbalance of under 0.2 electron followed the gradient poorly.", "At Rh and Pd, a coarser mesh of k-points may change the gradient by up to a quarter, or by 0.04 × 10²¹ V/m² where it is small.", "Where the asymmetry is near 1, Vzz's sign and axis say little."]}, "run_times": {"this_property": ["Our DFT code, r²SCAN single point with electric field gradients, 2 runs (12 atoms): 12 s (9×9×9 k-mesh) and 27 s (1,536 k-points) on 16 vCPUs (AMD EPYC).", "Our DFT code, r²SCAN single point (12 atoms, 9×9×9 k-mesh): 27 s on 16 vCPUs (Intel Xeon).", "Together these used 18 vCPU-minutes."]}}